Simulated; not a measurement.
{"formula": "Ag5Au4Sb", "space_group": "P-1", "property": "electric field gradients and quadrupole couplings", "method": {"name": "r²SCAN", "program": "dft", "known_error": "These runs use's own PAW data, which differ from the ground state's."}, "notes": ["The gradients are for atoms at rest. Vzz is the tensor's principal value of largest size. A coupling is the size of eQVzz/h, for the isotope's tabulated quadrupole moment Q (Stone, IAEA, INDC(NDS)-0833, 2021). A site's number counts its element's sites in the structure's order.", "Spin–orbit coupling is left out, which can move the gradients at and beside Au and Sb. In our tests it moved some heavy elements' by next to nothing, and Bi's in Bi₂Se₃ by over half."], "caution": "Some of these results are doubtful; see the notes after them.", "values": {"sites": {"Ag1": {"Vzz_1e21_V_per_m2": 3.02, "asymmetry": 0.44}, "Ag2": {"Vzz_1e21_V_per_m2": -2.67, "asymmetry": 0.83}, "Ag3": {"Vzz_1e21_V_per_m2": -1.84, "asymmetry": 0.87}, "Au1": {"Vzz_1e21_V_per_m2": 4.36, "asymmetry": 0.55, "Vzz_axis": "at 31° to its shortest bond (to Ag)", "isotope": "197Au", "quadrupole_coupling_size_MHz": 57.7, "highest_NQR_line_MHz": 30.3}, "Au2": {"Vzz_1e21_V_per_m2": 3.67, "asymmetry": 0.25, "Vzz_axis": "at 52° to its shortest bond (to Ag)", "isotope": "197Au", "quadrupole_coupling_size_MHz": 48.6, "highest_NQR_line_MHz": 24.5}, "Sb": {"Vzz_1e21_V_per_m2": -6.25, "asymmetry": 0.99, "isotope": "121Sb", "quadrupole_coupling_size_MHz": 82.1, "highest_NQR_line_MHz": 21.7}}}, "structure": {"cell": {"a": 5.065, "b": 5.921, "c": 6.591, "alpha": 76.58, "beta": 75.23, "gamma": 74.45}, "sites": [["Ag", "1a", 0, 0, 0], ["Ag", "2i", 0.2043, 0.2966, 0.5934], ["Ag", "2i", 0.4056, 0.0956, 0.2029], ["Au", "2i", 0.2003, 0.8047, 0.5963], ["Au", "2i", 0.3946, 0.6078, 0.2046], ["Sb", "1c", 0, 0.5, 0]], "relaxed_in": "r²SCAN", "starting_structure": "a calculated one from the Alexandria database"}, "ground_state": {"method": "r²SCAN", "program": "dft", "energy_above_hull_meV_per_atom": 49, "magnetic_order": "none"}, "notes_on_the_results": {"notes": ["By Löwdin's projections in the DFT code, Au1's d orbitals hold 9.79 electrons, and dxy + dx²−y² − (dxz + dyz)/2 − dz² is +0.01, with z along the axis of Vzz; Au2's d orbitals hold 9.77 electrons, and dxy + dx²−y² − (dxz + dyz)/2 − dz² is +0.02, with z along the axis of Vzz. These counts move charge from anions to cations, so they compare only between sites with like neighbours, and to about 0.03 electron. A positive imbalance makes Vzz more positive, but uneven p orbitals, which aren't counted, often outweigh it.", "The gradient at Au1 and Au2 is less sure than the known error says. Those of linear gold(I) were 11 to 38% too small, and those of square-planar gold(III) up to 1.9 mm/s off, most of all where the measured one is near zero.", "At Ag1, Ag2, Ag3 and Sb, a coarser mesh of k-points may change the gradient by up to a quarter, or by 0.04 × 10²¹ V/m² where it is small.", "Where the asymmetry is near 1, Vzz's sign and axis say little."]}, "run_times": {"this_property": ["r²SCAN single point with electric field gradients (10 atoms, 2,244 k-points): 2.7 min on 16 vCPUs (Intel Xeon).", "r²SCAN single point with electric field gradients on a coarser k-mesh as a check (10 atoms, 1,040 k-points): 63 s on 16 vCPUs (Intel Xeon).", "r²SCAN single point (10 atoms, 560 k-points): 59 s on 16 vCPUs (Intel Xeon).", "Together these used 76 vCPU-minutes."]}}